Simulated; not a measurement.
{"formula": "Sc6Ir2O", "space_group": "P2_1/c", "property": "Bader charges", "method": {"name": "r²SCAN, with Bader's analysis of the density", "program": "our DFT code", "known_error": "In our tests on over 100 crystals, our DFT code's and VASP's mean charges of an element differed by 0.01 e in the median, and by about 0.3 e at most, in perchlorates, where our DFT code's match a calculation with all the electrons."}, "notes": ["A Bader charge is not an oxidation state: in a salt it's usually smaller, and in an alloy it also counts how the atoms share the space.", "Our own script averages the atoms' charges, and gives any maximum of the density on a bond between two like atoms of a non-metal or metalloid to those atoms.", "Electrons between the atoms, as in an electride, count as an atom's unless the density has a maximum there.", "The values leave out spin–orbit coupling."], "values": {"mean_charges_e": {"Sc": 1.44, "Ir": -3.27, "O": -1.53}, "mean_basin_volumes_Å3": {"Sc": 12.5, "Ir": 37.6, "O": 12.6}, "electrons_outside_the_atoms_per_formula_unit": 0.53}, "structure": {"cell": {"a": 6.105, "b": 6.496, "c": 10.368, "beta": 125.57}, "sites": [["Sc", "4e", 0.1594, 0.0332, 0.2503], ["Sc", "4e", 0.2349, 0.6932, 0.0508], ["Sc", "4e", 0.3563, 0.1815, 0.05], ["Ir", "4e", 0.2694, 0.0791, 0.7519], ["O", "2a", 0, 0, 0]], "relaxed_in": "r²SCAN", "starting_structure": "a calculated one from the Alexandria database"}, "ground_state": {"method": "r²SCAN", "program": "our DFT code", "energy_above_hull_meV_per_atom": 35, "magnetic_order": "none"}, "notes_on_the_results": {"notes": ["The density has maxima away from the nuclei, whose 0.53 electrons per formula unit belong to no atom.", "The basins leave out 3% of the cell, where the density is under 0.001 electrons per bohr³ or belongs to no atom."]}, "run_times": {"this_property": ["Our DFT code, r²SCAN single point with Bader charges (18 atoms, 280 k-points): 28 s on 16 vCPUs (AMD EPYC)."]}}